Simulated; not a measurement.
{"formula": "CsHg2AlS4", "space_group": "I222", "property": "Bader charges", "method": {"name": "r²SCAN+rVV10, with Bader's analysis of the density", "program": "our DFT code", "known_error": "In our tests on over 100 crystals, our DFT code's and VASP's mean charges of an element differed by 0.01 e in the median, and by about 0.3 e at most, in perchlorates, where our DFT code's match a calculation with all the electrons."}, "notes": ["A Bader charge is not an oxidation state: in a salt it's usually smaller, and in an alloy it also counts how the atoms share the space.", "Our own script averages the atoms' charges, and gives any maximum of the density on a bond between two like atoms of a non-metal or metalloid to those atoms.", "The values leave out spin–orbit coupling.", "The remaining notes are on the crystal's structure and ground state.", "The gap in r²SCAN+rVV10 is typically 20 to 30% too narrow, by our tests."], "structure": {"cell": {"a": 6.38, "b": 7.925, "c": 8.831}, "sites": [["Cs", "2a", 0, 0, 0], ["Hg", "4j", 0, 0.5, 0.1758], ["Al", "2c", 0, 0, 0.5], ["S", "8k", 0.1981, 0.1702, 0.3507]], "relaxed_in": "r²SCAN+rVV10", "starting_structure": "a calculated one from the Alexandria database"}, "values": {"mean_charges_e": {"Cs": 0.81, "Hg": 0.52, "Al": 2.34, "S": -1.05}, "mean_basin_volumes_Å3": {"Cs": 35.7, "Hg": 26.1, "Al": 5.3, "S": 31.8}}, "ground_state": {"method": "r²SCAN+rVV10", "program": "our DFT code", "energy_above_hull_meV_per_atom": 33, "magnetic_order": "none"}, "run_times": {"this_property": ["Our DFT code, r²SCAN+rVV10 single point with Bader charges (8 atoms, 192 k-points): 38 s on 4 vCPUs (Intel Xeon)."]}}